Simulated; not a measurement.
{"formula": "MnFeB3", "space_group": "Cmcm", "property": "Raman spectrum", "method": {"name": "harmonic modes at Γ, from force constants by displacements in r²SCAN", "program": "The DFT code, with our own scripts for the modes and their symmetries", "known_error": "In our tests on 8 metals, half of 23 measured Raman lines were met within 2.1%, but three were 13 to 15% off."}, "notes": ["Only a few kinds of bond are examined in naming a mode's motion, so it may also stretch others.", "The lines' areas aren't calculated.", "The magnetic order has less symmetry than the atoms, and the modes are averaged over its domains, so any splitting that it causes is left out.", "Scattering by magnons is left out.", "The k-points can move a metal's low modes far: in our tests a denser mesh raised one by half in one metal, and made a large imaginary one real in another.", "The remaining notes are on the crystal's structure and ground state.", "r²SCAN puts the magnetic metals Cr, Fe and Co too low in energy beside many of their compounds, so one that has been made can seem unstable, most of all where that element is among its competing phases.", "r²SCAN can give a metal moments that are too large, or that the real one lacks, and can choose the wrong order."], "caution": "Some of these results are doubtful; see the notes after them.", "values": {"lines_allowed_by_symmetry": 15, "strongest_line_cm-1": null, "strongest_line_percent_of_area": null, "strongest_line_efficiency_1e-9_per_cm_per_sr": null, "total_efficiency_1e-9_per_cm_per_sr": null, "lines": [{"frequency_cm-1": 163, "symmetry": "B1g", "kinetic_energy_and_motion": "Mn 63%, Fe 23%"}, {"frequency_cm-1": 171, "symmetry": "B3g", "kinetic_energy_and_motion": "Mn 58%, Fe 31%"}, {"frequency_cm-1": 217, "symmetry": "B1g", "kinetic_energy_and_motion": "Fe 63%, Mn 32%"}, {"frequency_cm-1": 230, "symmetry": "B3g", "kinetic_energy_and_motion": "Fe 63%, Mn 36%"}, {"frequency_cm-1": 233, "symmetry": "Ag", "kinetic_energy_and_motion": "Mn 81%, Fe 16%"}, {"frequency_cm-1": 308, "symmetry": "Ag", "kinetic_energy_and_motion": "Fe 81%, Mn 17%"}, {"frequency_cm-1": 450, "symmetry": "B3g", "kinetic_energy_and_motion": "B 89%"}, {"frequency_cm-1": 490, "symmetry": "Ag", "kinetic_energy_and_motion": "B 97%"}, {"frequency_cm-1": 493, "symmetry": "B1g", "kinetic_energy_and_motion": "B 88%"}, {"frequency_cm-1": 519, "symmetry": "B1g", "kinetic_energy_and_motion": "B 96%"}, {"frequency_cm-1": 554, "symmetry": "B1g", "kinetic_energy_and_motion": "B 97%"}, {"frequency_cm-1": 727, "symmetry": "Ag", "kinetic_energy_and_motion": "B 99%; stretches B–B"}, {"frequency_cm-1": 816, "symmetry": "B3g", "kinetic_energy_and_motion": "B 99%; stretches B–B"}, {"frequency_cm-1": 875, "symmetry": "B3g", "kinetic_energy_and_motion": "B 100%; stretches B–B"}, {"frequency_cm-1": 890, "symmetry": "Ag", "kinetic_energy_and_motion": "B 100%; stretches B–B"}], "optical_modes_by_where_symmetry_allows_them": {"Raman": "5Ag + 5B1g + 5B3g", "infrared": "4B1u + 4B2u + 4B3u"}}, "structure": {"cell": {"a": 2.939, "b": 18.027, "c": 2.974}, "sites": [["Mn", "4c", 0, 0.0722, 0.25], ["Fe", "4c", 0, 0.7959, 0.25], ["B", "4c", 0, 0.3796, 0.25], ["B", "4c", 0, 0.4756, 0.25], ["B", "4c", 0, 0.6739, 0.25]], "relaxed_in": "r²SCAN", "starting_structure": "a calculated one from the Alexandria database"}, "ground_state": {"method": "r²SCAN", "program": "dft", "energy_above_hull_meV_per_atom": 31, "magnetic_order": "antiferromagnetic"}, "notes_on_the_results": {"notes": ["In r²SCAN the crystal has no gap, so any laser would be in resonance.", "A separate calculation of its harmonic spectrum, by frozen waves, found no imaginary mode at its own wavevectors.", "The remaining notes are on the crystal's structure and ground state.", "In its magnetic order, a distortion shifts atoms by up to 0.03 Å, which is averaged out in the structure that is given."]}, "run_times": {"this_property": ["r²SCAN finite-difference Γ-point phonons with their ground state (20 atoms, 616 k-points, spin-polarised): 75 min on 16 vCPUs (Intel Xeon)."]}}